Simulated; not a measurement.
{"formula": "ScPd8Te2", "space_group": "Immm", "property": "electric field gradients and quadrupole couplings", "method": {"name": "r²SCAN", "program": "our DFT code", "known_error": "In our tests on 74 crystals, 83 quadrupole couplings of various elements lay typically 10% from the measured ones, and within 25% four times in five, though small ones can be far off."}, "notes": ["The gradients are for atoms at rest. Vzz is the tensor's principal value of largest size. A coupling is the size of eQVzz/h, for the isotope's tabulated quadrupole moment Q (Stone, IAEA, INDC(NDS)-0833, 2021). A site's number counts its element's sites in the structure's order.", "Spin–orbit coupling is left out, which can move the gradients at and beside Te. In our tests it moved some heavy elements' by next to nothing, and Bi's in Bi₂Se₃ by over half."], "caution": "Some of these results are doubtful; see the notes after them.", "structure": {"cell": {"a": 4.037, "b": 7.407, "c": 12.695}, "sites": [["Sc", "2a", 0, 0, 0], ["Pd", "4h", 0, 0.2259, 0.5], ["Pd", "4j", 0.5, 0, 0.1479], ["Pd", "8l", 0, 0.2593, 0.1671], ["Te", "4i", 0, 0, 0.3358]], "relaxed_in": "r²SCAN", "starting_structure": "a calculated one from the Alexandria database"}, "values": {"sites": {"Sc": {"Vzz_1e21_V_per_m2": -0.71, "asymmetry": 0.73, "Vzz_axis": "along a", "isotope": "45Sc", "quadrupole_coupling_size_MHz": 3.79, "highest_NQR_line_MHz": 0.766}, "Pd1": {"Vzz_1e21_V_per_m2": -2.07, "asymmetry": 0.95, "isotope": "105Pd", "quadrupole_coupling_size_MHz": 33.1, "highest_NQR_line_MHz": 8.82}, "Pd2": {"Vzz_1e21_V_per_m2": -5.24, "asymmetry": 0.52, "isotope": "105Pd", "quadrupole_coupling_size_MHz": 83.6, "highest_NQR_line_MHz": 23.9}, "Pd3": {"Vzz_1e21_V_per_m2": 4.36, "asymmetry": 0.46, "isotope": "105Pd", "quadrupole_coupling_size_MHz": 69.6, "highest_NQR_line_MHz": 20.1}, "Te": {"Vzz_1e21_V_per_m2": -1.95, "asymmetry": 0.64}}}, "ground_state": {"method": "r²SCAN", "program": "our DFT code", "energy_above_hull_meV_per_atom": 47, "magnetic_order": "none"}, "notes_on_the_results": {"notes": ["The gradient at Pd1, Pd2 and Pd3 is what is left of large parts that cancel. In our repeats of gradients over 0.3 × 10²¹ V/m² that passed our other checks, our DFT code's and VASP's sizes differed by over a quarter at 3 of 36 sites of Pd and 12 of 55 of Pt.", "At Pd1, Pd2, Pd3 and Te, a coarser mesh of k-points may change the gradient by up to a quarter, or by 0.04 × 10²¹ V/m² where it is small.", "Where the asymmetry is near 1, Vzz's sign and axis say little."]}, "run_times": {"this_property": ["Our DFT code, r²SCAN single point with electric field gradients (11 atoms, 1,080 k-points): 17 s on 16 vCPUs (AMD EPYC).", "Our DFT code, r²SCAN single point with electric field gradients (11 atoms, 480 k-points): 37 s on 4 vCPUs (Intel Xeon).", "Together these used 7.0 vCPU-minutes."]}}